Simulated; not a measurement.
{"formula": "PbCdMnCl6", "space_group": "P-31c", "property": "Bader charges", "method": {"name": "r²SCAN+U+rVV10 (U = 1.7 eV on Mn), with Bader's analysis of the density", "program": "our DFT code", "known_error": "In our tests on over 100 crystals, our DFT code's and VASP's mean charges of an element differed by 0.01 e in the median, and by about 0.3 e at most, in perchlorates, where our DFT code's match a calculation with all the electrons."}, "notes": ["A Bader charge is not an oxidation state: in a salt it's usually smaller, and in an alloy it also counts how the atoms share the space.", "Our own script averages the atoms' charges, and gives any maximum of the density on a bond between two like atoms of a non-metal or metalloid to those atoms.", "The values leave out spin–orbit coupling.", "The remaining notes are on the crystal's structure and ground state.", "In our tests on five chlorides and bromides, the gap in r²SCAN with a U was up to 1.5 eV too narrow.", "With spin–orbit coupling a gap in r²SCAN+U+rVV10 is usually too narrow, so it needn't be nearer the real one than the gap without.", "r²SCAN+U+rVV10 can choose the wrong magnetic order, or give one to a crystal that really has none."], "structure": {"cell": {"a": 6.637, "c": 12.324}, "sites": [["Pb", "2b", 0, 0, 0], ["Cd", "2c", "1/3", "2/3", 0.25], ["Mn", "2d", "2/3", "1/3", 0.25], ["Cl", "12i", 0.0098, 0.3656, 0.6318]], "relaxed_in": "r²SCAN+U+rVV10 (U = 1.7 eV on Mn)", "starting_structure": "a calculated one from the Alexandria database"}, "values": {"mean_charges_e": {"Pb": 1.38, "Cd": 1.23, "Mn": 1.47, "Cl": -0.68}, "mean_basin_volumes_Å3": {"Pb": 24.4, "Cd": 15.7, "Mn": 11.2, "Cl": 30.4}}, "ground_state": {"method": "r²SCAN+U+rVV10", "program": "our DFT code", "energy_above_hull_meV_per_atom": 23, "magnetic_order": "antiferromagnetic"}, "run_times": {"this_property": ["Our DFT code, r²SCAN+U+rVV10 single point with Bader charges (18 atoms, 108 k-points, spin-polarised): 61 s on 16 vCPUs (Intel Xeon)."]}}